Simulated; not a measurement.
{"formula": "CrFe5Al6", "space_group": "Cmmm", "property": "relaxed structure and formation energy", "method": {"name": "r²SCAN", "program": "dft", "known_error": "On magnetic metals in our tests, it missed measured formation enthalpies by 0.08 eV per atom and volumes by 2% on average. Its competing phases and elements may have used any of our builds. Put on one zero, their energies agreed within 0.13 meV per atom in nine of ten, but about one magnetic run in fifty ended in another state."}, "notes": ["A learned potential took the relaxation's first steps, and DFT finished it. No distortion of lower symmetry was looked for, except any that an order of spins or orbitals brings, so the crystal may be unstable against one.", "The hull is built from a list of measured and predicted phases of these elements, in the same method. Most of those were relaxed by a learned potential and then loosely by DFT, which in a few left the potential's cell as it was.", "In our tests the cohesive energies of 22 transition metals missed by 0.4 eV per atom on average, and a compound carries its elements' errors in proportion.", "The states at the Fermi level are averaged over about 0.1 eV.", "A label such as Fe1 counts that element's sites, in the structure's order.", "The formation energy is relative to antiferromagnetic bcc Cr, ferromagnetic bcc Fe and fcc Al.", "Our list of phases has no other structure of this formula, so none was compared.", "r²SCAN puts the magnetic metals Cr, Fe and Co too low in energy beside many of their compounds, so one that has been made can seem unstable, most of all where that element is among its competing phases. In our tests, the formation energies of CoSb, Co₂P, Zr₂Co, HfCo₂, FeGe, FeSi and Cr₃Si lay about 0.1 to 0.2 eV per atom above measured ones, but those of Pt's alloys with Cr or Fe (CrPt₃, FePt, FePt₃ and Fe₃Pt) lay about as far below.", "r²SCAN can give a metal moments that are too large, or that the real one lacks, and can choose the wrong order."], "caution": "Some of these results are doubtful; see the notes after them.", "structure": {"cell": {"a": 3.779, "b": 11.369, "c": 7.274}, "sites": [["Cr", "2a", 0, 0, 0], ["Fe", "2d", 0, 0, 0.5], ["Fe", "4i", 0, 0.3295, 0], ["Fe", "4j", 0, 0.3308, 0.5], ["Al", "4l", 0, 0.5, 0.249], ["Al", "8n", 0, 0.1669, 0.2496]], "relaxed_in": "r²SCAN", "before_relaxation": {"source": "a calculated one from the Alexandria database", "space_group": "Cmmm", "cell": {"a": 4.086, "b": 12.255, "c": 5.852}, "sites": [["Cr", "2a", 0, 0, 0], ["Fe", "2d", 0, 0, 0.5], ["Fe", "4i", 0, 0.334, 0], ["Fe", "4j", 0, 0.3337, 0.5], ["Al", "4l", 0, 0.5, 0.2632], ["Al", "8n", 0, 0.1696, 0.2595]]}}, "values": {"formation_energy_eV_per_atom": -0.207, "energy_above_hull_meV_per_atom": 35, "cohesive_energy_eV_per_atom": 4.24, "band_gap_eV": 0.0, "states_at_fermi_level_per_eV_per_atom": 0.5, "unenhanced_sommerfeld_coefficient_mJ_per_K2_per_mol_of_atoms": 1.18, "density_g_per_cm3": 5.24, "volume_Å3_per_atom": 13.02, "magnetic_order": "ferrimagnetic", "kind_of_order_is_decided_in_this_method": true, "net_moment_μB_per_formula_unit": 0.01, "dimensions_of_bonding": 3, "is_polar": false, "nearest_neighbours_Å": {"Fe–Al": 2.59, "Cr–Al": 2.62}, "neighbours": {"Cr": "8 Al (4 at 2.62 and 4 at 2.63 Å) and 4 Fe at 2.71 Å [cuboctahedron]", "Fe1": "8 Al at 2.63 Å and 4 Fe at 2.70 Å [cuboctahedron]", "Fe2": "8 Al (2 at 2.59, 4 at 2.62 and 2 at 2.65 Å), 2 Fe at 2.62 Å and 2 Cr at 2.71 Å [cuboctahedron]", "Fe3": "8 Al (2 at 2.61, 4 at 2.62 and 2 at 2.65 Å) and 4 Fe (2 at 2.64 and 2 at 2.70 Å) [cuboctahedron]", "Al1": "2 Cr at 2.62 Å, 6 Fe (2 at 2.63 and 4 at 2.65 Å) and 4 Al at 2.68 Å [cuboctahedron]", "Al2": "7 Fe at 2.59 to 2.63 Å, 1 Cr at 2.63 Å and 4 Al (2 at 2.67 and 2 at 2.68 Å) [cuboctahedron]"}, "shortest_distances_of_other_pairs_Å": {"Cr–Cr": 3.78}, "lowest_mixture_of_other_formulas": [{"formula": "Fe3Al4", "space_group": "C2/m", "share_of_atoms": 0.583, "formation_energy_eV_per_atom": -0.251, "structure_is_by_analogy": true}, {"formula": "Fe2Al", "space_group": "P-3m1", "share_of_atoms": 0.25, "formation_energy_eV_per_atom": -0.227, "structure_is_from": "Alexandria"}, {"formula": "CrAl", "space_group": "Pm-3m", "share_of_atoms": 0.167, "formation_energy_eV_per_atom": -0.232, "structure_is_by_analogy": true}], "energy_above_that_mixture_meV_per_atom": 35}, "notes_on_the_results": {"notes": ["The crystal's relaxation moved far from the starting structure.", "Against the structure on which the magnetic orders were first compared, the lowest one's relaxation strains the crystal by up to 7.0% and shifts atoms by up to 0.07 Å."]}, "run_times": {"relaxation_and_ground_state": ["The learned potential PET-OMat, first guess at the structure, which DFT may not use (12 atoms): 11 s on 4 vCPUs (AMD EPYC).", "r²SCAN single point (12 atoms, 72 k-points, spin-polarised): 2.5 min on 4 vCPUs (AMD EPYC).", "r²SCAN single point (12 atoms, 320 k-points, spin-polarised, light settings): 1.7 min on 16 vCPUs (AMD EPYC).", "r²SCAN relaxation, 13 runs (spin-polarised): from 10 s (12 atoms, 240 k-points, 2 steps) to 81 s (24 atoms, 150 k-points, 10 steps) on 16 vCPUs (AMD EPYC), summing to 6.2 min.", "r²SCAN single point, 7 runs (12 atoms, light settings): from 10 s (300 k-points) to 27 s (240 k-points, spin-polarised) on 4 vCPUs (AMD EPYC), summing to 1.9 min.", "r²SCAN single point, 72 runs (spin-polarised): from 6 s (12 atoms, 300 k-points, light settings) to 32 s (24 atoms, 324 k-points) on 16 vCPUs (AMD EPYC), summing to 17 min.", "r²SCAN single point with band energies (12 atoms, 540 k-points, bands at 244 k-points, spin-polarised): 18 s on 16 vCPUs (AMD EPYC).", "Together these used 7.1 vCPU-hours."]}}